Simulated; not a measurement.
{"formula": "BiMg2VO6", "space_group": "Pnma", "property": "permittivity and refractive index", "units": {}, "notes": ["The starting structure is a calculated one from the Materials Project, with 40 atoms in the primitive cell.", "The ground states with a U are in PBE+U (U = 2.4 eV on V).", "A method without structure_from relaxed the crystal itself. Its time sums all of its runs on this crystal, with any search of magnetic orders. A method with structure_from starts from that ground state, whose runs its time leaves out, and so does one with relaxed_again_from, which then relaxes the crystal by its own method. Runs on elements and free atoms, which many crystals share, are mostly left out too. Machines differ, so like runs' times can differ severalfold. K-points are counted before symmetry."], "notes_on_several_methods": [{"methods": ["B3LYP", "HSE06", "HSE06+D3", "HSEsol", "PBE0", "r²SCAN0", "r²SCANh"], "note": "The force constants come from a coarser k-mesh than usual, and are corrected by the change that r²SCAN shows between the two."}, {"methods": ["B3LYP", "HSE06", "HSE06+D3", "HSEsol", "PBE0", "r²SCAN0", "r²SCANh"], "note": "Those differ slightly, which adds to the error of any difference between the runs, and can by itself fail a check."}], "caution": "Some of these results are doubtful; see the notes after them.", "calculated": {"the local density approximation": [{"method": "LDA", "program": "dft", "structure_from": "LDA", "calculation": "the dielectric response", "qualified_as": {"refractive index": "of the electrons alone, at long wavelengths", "birefringence": "of the electrons alone, at long wavelengths; in size"}, "values": {"static permittivity": 13.1, "electronic permittivity": 4.17, "refractive index": 2.04, "birefringence": 0.14}, "details": {"static permittivity": "a mean over directions, with 9.36 along a, 20.1 along b and 9.97 along c of the calculated Pnma cell", "electronic permittivity": "a mean over directions, with 3.99 along a, 4.55 along b and 3.97 along c of the calculated Pnma cell", "refractive index": "a mean over directions, with 2 along a, 2.13 along b and 1.99 along c of the calculated Pnma cell"}, "vCPU_hours": 2.0, "longest_run": "LDA DFPT Γ-point phonons, permittivity and Born charges with their ground state (40 atoms, 24 k-points, further k-points of its own for the field's response): 4.1 min on 16 vCPUs (Intel Xeon)"}], "GGAs": [{"method": "BLYP", "program": "dft", "structure_from": "BLYP", "calculation": "the dielectric response", "qualified_as": {"refractive index": "of the electrons alone, at long wavelengths", "birefringence": "of the electrons alone, at long wavelengths; in size"}, "caution": "Some of these results are doubtful; see the notes after them.", "values": {"static permittivity": 12.5, "electronic permittivity": 3.86, "refractive index": 1.97, "birefringence": 0.183}, "details": {"static permittivity": "a mean over directions, with 7.92 along a, 19 along b and 10.4 along c of the calculated Pnma cell", "electronic permittivity": "a mean over directions, with 3.65 along a, 4.34 along b and 3.61 along c of the calculated Pnma cell", "refractive index": "a mean over directions, with 1.91 along a, 2.08 along b and 1.9 along c of the calculated Pnma cell"}, "vCPU_hours": 0.8, "longest_run": "BLYP DFPT Γ-point phonons, permittivity and Born charges with their ground state (40 atoms, 16 k-points, further k-points of its own for the field's response): 3.0 min on 16 vCPUs (Intel Xeon)", "notes_on_the_results": {"notes": ["The k-mesh may be coarse for the vibrations. It wasn't refined further, since a small error in their forces would change the static permittivity by under 4%."]}}, {"method": "PBE", "program": "dft", "structure_from": "PBE", "calculation": "the dielectric response", "qualified_as": {"refractive index": "of the electrons alone, at long wavelengths", "birefringence": "of the electrons alone, at long wavelengths; in size"}, "values": {"static permittivity": 13.0, "electronic permittivity": 3.97, "refractive index": 1.99, "birefringence": 0.168}, "details": {"static permittivity": "a mean over directions, with 8.55 along a, 19.9 along b and 10.5 along c of the calculated Pnma cell", "electronic permittivity": "a mean over directions, with 3.77 along a, 4.41 along b and 3.74 along c of the calculated Pnma cell", "refractive index": "a mean over directions, with 1.94 along a, 2.1 along b and 1.93 along c of the calculated Pnma cell"}, "vCPU_hours": 3.4, "longest_run": "PBE DFPT Γ-point phonons, permittivity and Born charges with their ground state (40 atoms, 16 k-points, 72-point k-mesh for the field's response in a reduced basis): 13 min on 16 vCPUs (AMD EPYC)"}, {"method": "PBEsol", "program": "dft", "structure_from": "PBEsol", "calculation": "the dielectric response", "qualified_as": {"refractive index": "of the electrons alone, at long wavelengths", "birefringence": "of the electrons alone, at long wavelengths; in size"}, "values": {"static permittivity": 13.4, "electronic permittivity": 4.1, "refractive index": 2.03, "birefringence": 0.151}, "details": {"static permittivity": "a mean over directions, with 9.19 along a, 20.7 along b and 10.2 along c of the calculated Pnma cell", "electronic permittivity": "a mean over directions, with 3.91 along a, 4.5 along b and 3.89 along c of the calculated Pnma cell", "refractive index": "a mean over directions, with 1.98 along a, 2.12 along b and 1.97 along c of the calculated Pnma cell"}, "vCPU_hours": 1.4, "longest_run": "PBEsol DFPT Γ-point phonons with their ground state (40 atoms, 105 k-points): 3.5 min on 16 vCPUs (AMD EPYC)"}, {"method": "revPBE", "program": "dft", "structure_from": "revPBE", "calculation": "the dielectric response", "qualified_as": {"refractive index": "of the electrons alone, at long wavelengths", "birefringence": "of the electrons alone, at long wavelengths; in size"}, "values": {"static permittivity": 12.8, "electronic permittivity": 3.85, "refractive index": 1.96, "birefringence": 0.18}, "details": {"static permittivity": "a mean over directions, with 8.08 along a, 19.6 along b and 10.6 along c of the calculated Pnma cell", "electronic permittivity": "a mean over directions, with 3.64 along a, 4.32 along b and 3.6 along c of the calculated Pnma cell", "refractive index": "a mean over directions, with 1.91 along a, 2.08 along b and 1.9 along c of the calculated Pnma cell"}, "vCPU_hours": 1.5, "longest_run": "revPBE DFPT Γ-point phonons with their ground state (40 atoms, 105 k-points): 3.8 min on 16 vCPUs (AMD EPYC)"}, {"method": "RPBE", "program": "dft", "structure_from": "RPBE", "calculation": "the dielectric response", "qualified_as": {"refractive index": "of the electrons alone, at long wavelengths", "birefringence": "of the electrons alone, at long wavelengths; in size"}, "caution": "Some of these results are doubtful; see the notes after them.", "values": {"static permittivity": 12.5, "electronic permittivity": 3.81, "refractive index": 1.95, "birefringence": 0.186}, "details": {"static permittivity": "a mean over directions, with 7.85 along a, 19.1 along b and 10.6 along c of the calculated Pnma cell", "electronic permittivity": "a mean over directions, with 3.6 along a, 4.29 along b and 3.55 along c of the calculated Pnma cell", "refractive index": "a mean over directions, with 1.9 along a, 2.07 along b and 1.89 along c of the calculated Pnma cell"}, "vCPU_hours": 0.48, "longest_run": "RPBE DFPT Γ-point phonons, permittivity and Born charges with their ground state (40 atoms, 16 k-points, further k-points of its own for the field's response): 1.8 min on 16 vCPUs (AMD EPYC)", "notes_on_the_results": {"notes": ["The k-mesh may be coarse for the vibrations. It wasn't refined further, since a small error in their forces would change the static permittivity by under 4%."]}}], "GGAs with dispersion forces": [{"method": "PBE+D3", "program": "dft", "structure_from": "PBE+D3", "calculation": "the dielectric response", "qualified_as": {"refractive index": "of the electrons alone, at long wavelengths", "birefringence": "of the electrons alone, at long wavelengths; in size"}, "values": {"static permittivity": 13.1, "electronic permittivity": 4.06, "refractive index": 2.01, "birefringence": 0.157}, "details": {"static permittivity": "a mean over directions, with 8.9 along a, 19.9 along b and 10.4 along c of the calculated Pnma cell", "electronic permittivity": "a mean over directions, with 3.86 along a, 4.48 along b and 3.84 along c of the calculated Pnma cell", "refractive index": "a mean over directions, with 1.97 along a, 2.12 along b and 1.96 along c of the calculated Pnma cell"}, "vCPU_hours": 8.4, "longest_run": "PBE+D3 DFPT Γ-point phonons, permittivity and Born charges with their ground state (40 atoms, 24 k-points, 128-point k-mesh for the field's response in a reduced basis): 32 min on 16 vCPUs (Intel Xeon)"}, {"method": "revPBE+D3", "program": "dft", "structure_from": "revPBE+D3", "calculation": "the dielectric response", "qualified_as": {"refractive index": "of the electrons alone, at long wavelengths", "birefringence": "of the electrons alone, at long wavelengths; in size"}, "caution": "Some of these results are doubtful; see the notes after them.", "values": {"static permittivity": 13.2, "electronic permittivity": 4.04, "refractive index": 2.01, "birefringence": 0.156}, "details": {"static permittivity": "a mean over directions, with 8.9 along a, 20.2 along b and 10.5 along c of the calculated Pnma cell", "electronic permittivity": "a mean over directions, with 3.84 along a, 4.45 along b and 3.82 along c of the calculated Pnma cell", "refractive index": "a mean over directions, with 1.96 along a, 2.11 along b and 1.95 along c of the calculated Pnma cell"}, "vCPU_hours": 0.81, "longest_run": "revPBE+D3 DFPT Γ-point phonons, permittivity and Born charges with their ground state (40 atoms, 24 k-points, further k-points of its own for the field's response): 3.0 min on 16 vCPUs (AMD EPYC)", "notes_on_the_results": {"notes": ["The lowest frequency is too near zero to tell whether the crystal would distort, since for such a vibration a real one under 20 cm⁻¹ can't be told from an imaginary one."]}}], "meta-GGAs": [{"method": "r²SCAN", "program": "dft", "structure_from": "r²SCAN", "calculation": "the dielectric response", "qualified_as": {"refractive index": "of the electrons alone, at long wavelengths", "birefringence": "of the electrons alone, at long wavelengths; in size"}, "values": {"static permittivity": 12.1, "electronic permittivity": 3.77, "refractive index": 1.94, "birefringence": 0.147}, "details": {"static permittivity": "a mean over directions, with 8.26 along a, 17.9 along b and 10.1 along c of the calculated Pnma cell", "electronic permittivity": "a mean over directions, with 3.61 along a, 4.14 along b and 3.57 along c of the calculated Pnma cell", "refractive index": "a mean over directions, with 1.9 along a, 2.04 along b and 1.89 along c of the calculated Pnma cell"}, "vCPU_hours": 0.6, "longest_run": "r²SCAN DFPT Γ-point phonons, permittivity and Born charges with their ground state (40 atoms, 24 k-points, further k-points of its own for the field's response): 2.2 min on 16 vCPUs (AMD EPYC)"}, {"method": "r²SCAN", "program": "dft", "structure_from": "r²SCAN+rVV10", "calculation": "the dielectric response", "qualified_as": {"refractive index": "of the electrons alone, at long wavelengths", "birefringence": "of the electrons alone, at long wavelengths; in size"}, "values": {"electronic permittivity": 3.81, "refractive index": 1.95, "birefringence": 0.142}, "details": {"electronic permittivity": "a mean over directions, with 3.65 along a, 4.17 along b and 3.61 along c of the calculated Pnma cell", "refractive index": "a mean over directions, with 1.91 along a, 2.04 along b and 1.9 along c of the calculated Pnma cell"}, "vCPU_hours": 1.4, "longest_run": "r²SCAN+rVV10 finite-difference Γ-point phonons with their ground state (40 atoms, 24 k-points): 4.7 min on 16 vCPUs (AMD EPYC)", "time_is_shared_with": ["r²SCAN+rVV10"]}, {"method": "r²SCAN", "program": "dft", "structure_from": "r²SCAN+D4", "calculation": "the dielectric response", "qualified_as": {"refractive index": "of the electrons alone, at long wavelengths", "birefringence": "of the electrons alone, at long wavelengths; in size"}, "values": {"electronic permittivity": 3.79, "refractive index": 1.95, "birefringence": 0.144}, "details": {"electronic permittivity": "a mean over directions, with 3.63 along a, 4.16 along b and 3.59 along c of the calculated Pnma cell", "refractive index": "a mean over directions, with 1.91 along a, 2.04 along b and 1.9 along c of the calculated Pnma cell"}, "vCPU_hours": 1.7, "longest_run": "r²SCAN+D4 finite-difference Γ-point phonons with their ground state (40 atoms, 24 k-points): 5.7 min on 16 vCPUs (AMD EPYC)", "time_is_shared_with": ["r²SCAN+D4"]}, {"method": "r²SCAN+D3", "program": "dft", "structure_from": "r²SCAN+D3", "calculation": "the dielectric response", "qualified_as": {"refractive index": "of the electrons alone, at long wavelengths", "birefringence": "of the electrons alone, at long wavelengths; in size"}, "values": {"static permittivity": 12.2, "electronic permittivity": 3.81, "refractive index": 1.95, "birefringence": 0.142}, "details": {"static permittivity": "a mean over directions, with 8.41 along a, 18.1 along b and 10 along c of the calculated Pnma cell", "electronic permittivity": "a mean over directions, with 3.64 along a, 4.17 along b and 3.61 along c of the calculated Pnma cell", "refractive index": "a mean over directions, with 1.91 along a, 2.04 along b and 1.9 along c of the calculated Pnma cell"}, "vCPU_hours": 0.56, "longest_run": "r²SCAN+D3 DFPT Γ-point phonons, permittivity and Born charges with their ground state (40 atoms, 24 k-points, further k-points of its own for the field's response): 2.1 min on 16 vCPUs (AMD EPYC)"}, {"method": "r²SCAN+D4", "program": "dft", "structure_from": "r²SCAN+D4", "calculation": "the dielectric response", "values": {"static permittivity": 12.1}, "details": {"static permittivity": "a mean over directions, with 8.32 along a, 17.9 along b and 10 along c of the calculated Pnma cell"}, "vCPU_hours": 1.7, "longest_run": "r²SCAN+D4 finite-difference Γ-point phonons with their ground state (40 atoms, 24 k-points): 5.7 min on 16 vCPUs (AMD EPYC)", "time_is_shared_with": ["r²SCAN"]}, {"method": "r²SCAN+rVV10", "program": "dft", "structure_from": "r²SCAN+rVV10", "calculation": "the dielectric response", "values": {"static permittivity": 12.2}, "details": {"static permittivity": "a mean over directions, with 8.48 along a, 18.2 along b and 10 along c of the calculated Pnma cell"}, "vCPU_hours": 1.4, "longest_run": "r²SCAN+rVV10 finite-difference Γ-point phonons with their ground state (40 atoms, 24 k-points): 4.7 min on 16 vCPUs (AMD EPYC)", "time_is_shared_with": ["r²SCAN"]}], "functionals with a Hubbard U": [{"method": "PBE+U", "program": "dft", "structure_from": "PBE+U", "calculation": "the dielectric response", "qualified_as": {"refractive index": "of the electrons alone, at long wavelengths", "birefringence": "of the electrons alone, at long wavelengths; in size"}, "values": {"static permittivity": 13.1, "electronic permittivity": 3.98, "refractive index": 1.99, "birefringence": 0.165}, "details": {"static permittivity": "a mean over directions, with 8.61 along a, 20.3 along b and 10.5 along c of the calculated Pnma cell", "electronic permittivity": "a mean over directions, with 3.78 along a, 4.41 along b and 3.74 along c of the calculated Pnma cell", "refractive index": "a mean over directions, with 1.94 along a, 2.1 along b and 1.94 along c of the calculated Pnma cell"}, "vCPU_hours": 4.6, "longest_run": "PBE+U DFPT Γ-point phonons, permittivity and Born charges with their ground state (40 atoms, 16 k-points, 72-point k-mesh for the field's response in a reduced basis): 17 min on 16 vCPUs (AMD EPYC)"}], "hybrid functionals": [{"method": "B3LYP", "program": "dft", "structure_from": "B3LYP", "calculation": "the dielectric response", "qualified_as": {"refractive index": "of the electrons alone, at long wavelengths", "birefringence": "of the electrons alone, at long wavelengths; in size"}, "caution": "Some of these results are doubtful; see the notes after them.", "values": {"static permittivity": 11.5, "electronic permittivity": 3.53, "refractive index": 1.88, "birefringence": 0.153}, "details": {"static permittivity": "a mean over directions, with 7.46 along a, 16.8 along b and 10.1 along c of the calculated Pnma cell", "electronic permittivity": "a mean over directions, with 3.36 along a, 3.9 along b and 3.32 along c of the calculated Pnma cell", "refractive index": "a mean over directions, with 1.83 along a, 1.98 along b and 1.82 along c of the calculated Pnma cell"}, "vCPU_hours": 28, "longest_run": "B3LYP DFPT Γ-point phonons with their ground state (40 atoms, 8 k-points): 45 min on 32 vCPUs (AMD EPYC)"}, {"method": "HSE06", "program": "dft", "structure_from": "HSE06", "calculation": "the dielectric response", "qualified_as": {"refractive index": "of the electrons alone, at long wavelengths", "birefringence": "of the electrons alone, at long wavelengths; in size"}, "caution": "Some of these results are doubtful; see the notes after them.", "values": {"static permittivity": 11.7, "electronic permittivity": 3.55, "refractive index": 1.88, "birefringence": 0.141}, "details": {"static permittivity": "a mean over directions, with 7.84 along a, 17.2 along b and 10.1 along c of the calculated Pnma cell", "electronic permittivity": "a mean over directions, with 3.4 along a, 3.9 along b and 3.36 along c of the calculated Pnma cell", "refractive index": "a mean over directions, with 1.84 along a, 1.97 along b and 1.83 along c of the calculated Pnma cell"}, "vCPU_hours": 13, "longest_run": "HSE06 DFPT Γ-point phonons with their ground state (40 atoms, 8 k-points): 15 min on 32 vCPUs (Intel Xeon)"}, {"method": "HSE06+D3", "program": "dft", "structure_from": "HSE06+D3", "calculation": "the dielectric response", "qualified_as": {"refractive index": "of the electrons alone, at long wavelengths", "birefringence": "of the electrons alone, at long wavelengths; in size"}, "caution": "Some of these results are doubtful; see the notes after them.", "values": {"static permittivity": 12.0, "electronic permittivity": 3.64, "refractive index": 1.91, "birefringence": 0.131}, "details": {"static permittivity": "a mean over directions, with 8.26 along a, 17.7 along b and 9.99 along c of the calculated Pnma cell", "electronic permittivity": "a mean over directions, with 3.49 along a, 3.96 along b and 3.46 along c of the calculated Pnma cell", "refractive index": "a mean over directions, with 1.87 along a, 1.99 along b and 1.86 along c of the calculated Pnma cell"}, "vCPU_hours": 26, "longest_run": "HSE06+D3 DFPT Γ-point phonons with their ground state (40 atoms, 8 k-points): 42 min on 32 vCPUs (Intel Xeon)"}, {"method": "HSEsol", "program": "dft", "structure_from": "HSEsol", "calculation": "the dielectric response", "qualified_as": {"refractive index": "of the electrons alone, at long wavelengths", "birefringence": "of the electrons alone, at long wavelengths; in size"}, "caution": "Some of these results are doubtful; see the notes after them.", "values": {"static permittivity": 12.0, "electronic permittivity": 3.64, "refractive index": 1.91, "birefringence": 0.131}, "details": {"static permittivity": "a mean over directions, with 8.35 along a, 17.8 along b and 9.84 along c of the calculated Pnma cell", "electronic permittivity": "a mean over directions, with 3.49 along a, 3.96 along b and 3.46 along c of the calculated Pnma cell", "refractive index": "a mean over directions, with 1.87 along a, 1.99 along b and 1.86 along c of the calculated Pnma cell"}, "vCPU_hours": 26, "longest_run": "HSEsol DFPT Γ-point phonons with their ground state (40 atoms, 8 k-points): 40 min on 32 vCPUs (AMD EPYC)"}, {"method": "PBE0", "program": "dft", "structure_from": "PBE0", "calculation": "the dielectric response", "qualified_as": {"refractive index": "of the electrons alone, at long wavelengths", "birefringence": "of the electrons alone, at long wavelengths; in size"}, "caution": "Some of these results are doubtful; see the notes after them.", "values": {"static permittivity": 11.7, "electronic permittivity": 3.55, "refractive index": 1.88, "birefringence": 0.138}, "details": {"static permittivity": "a mean over directions, with 7.89 along a, 17.3 along b and 10 along c of the calculated Pnma cell", "electronic permittivity": "a mean over directions, with 3.4 along a, 3.89 along b and 3.36 along c of the calculated Pnma cell", "refractive index": "a mean over directions, with 1.84 along a, 1.97 along b and 1.83 along c of the calculated Pnma cell"}, "vCPU_hours": 24, "longest_run": "PBE0 DFPT Γ-point phonons with their ground state (40 atoms, 8 k-points): 34 min on 32 vCPUs (AMD EPYC)"}, {"method": "r²SCAN0", "program": "dft", "structure_from": "r²SCAN0", "calculation": "the dielectric response", "qualified_as": {"refractive index": "of the electrons alone, at long wavelengths", "birefringence": "of the electrons alone, at long wavelengths; in size"}, "caution": "Some of these results are doubtful; see the notes after them.", "values": {"static permittivity": 11.3, "electronic permittivity": 3.47, "refractive index": 1.86, "birefringence": 0.128}, "details": {"static permittivity": "a mean over directions, with 7.74 along a, 16.3 along b and 9.96 along c of the calculated Pnma cell", "electronic permittivity": "a mean over directions, with 3.33 along a, 3.78 along b and 3.3 along c of the calculated Pnma cell", "refractive index": "a mean over directions, with 1.83 along a, 1.94 along b and 1.82 along c of the calculated Pnma cell"}, "vCPU_hours": 26, "longest_run": "r²SCAN0 DFPT Γ-point phonons with their ground state (40 atoms, 8 k-points): 40 min on 32 vCPUs (AMD EPYC)"}, {"method": "r²SCANh", "program": "dft", "structure_from": "r²SCANh", "calculation": "the dielectric response", "qualified_as": {"refractive index": "of the electrons alone, at long wavelengths", "birefringence": "of the electrons alone, at long wavelengths; in size"}, "caution": "Some of these results are doubtful; see the notes after them.", "values": {"static permittivity": 11.8, "electronic permittivity": 3.63, "refractive index": 1.91, "birefringence": 0.139}, "details": {"static permittivity": "a mean over directions, with 8.03 along a, 17.3 along b and 9.96 along c of the calculated Pnma cell", "electronic permittivity": "a mean over directions, with 3.48 along a, 3.98 along b and 3.44 along c of the calculated Pnma cell", "refractive index": "a mean over directions, with 1.86 along a, 1.99 along b and 1.85 along c of the calculated Pnma cell"}, "vCPU_hours": 35, "longest_run": "r²SCANh DFPT Γ-point phonons with their ground state (40 atoms, 8 k-points): 56 min on 32 vCPUs (Intel Xeon)"}]}, "notes_on_the_results": {"notes_on_several_methods": [{"methods": ["B3LYP", "HSE06", "HSE06+D3", "HSEsol", "PBE0", "r²SCAN0", "r²SCANh"], "note": "The field's k-mesh was a little too coarse. So the response is corrected by two thirds of the change that r²SCAN shows from that mesh to a converged one, since HSE06's electronic permittivity changed by about that share in our tests."}]}}